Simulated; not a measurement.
{"formula": "MnFePd4", "space_group": "Cmmm", "property": "relaxed structure and formation energy", "method": {"name": "r²SCAN", "program": "dft", "known_error": "On magnetic metals in our tests, it missed measured formation enthalpies by 0.08 eV per atom and volumes by 2% on average. Its competing phases and elements may have used any of our builds. Put on one zero, their energies agreed within 0.13 meV per atom in nine of ten, but about one magnetic run in fifty ended in another state."}, "notes": ["The hull is built from a list of measured and predicted phases of these elements, in the same method. Most of those were relaxed by a learned potential and then loosely by DFT, which in a few left the potential's cell as it was.", "In our tests the cohesive energies of 22 transition metals missed by 0.4 eV per atom on average, and a compound carries its elements' errors in proportion.", "The states at the Fermi level are averaged over about 0.1 eV.", "A label such as Pd1 counts that element's sites, in the structure's order.", "Our list of phases has no other structure of this formula, so none was compared.", "r²SCAN puts the magnetic metals Cr, Fe and Co too low in energy beside many of their compounds, so one that has been made can seem unstable, most of all where that element is among its competing phases. In our tests, the formation energies of CoSb, Co₂P, Zr₂Co, HfCo₂, FeGe, FeSi and Cr₃Si lay about 0.1 to 0.2 eV per atom above measured ones, but those of Pt's alloys with Cr or Fe (CrPt₃, FePt, FePt₃ and Fe₃Pt) lay about as far below.", "r²SCAN can give a metal moments that are too large, or that the real one lacks, and can choose the wrong order."], "caution": "Some of these results are doubtful; see the notes after them.", "structure": {"cell": {"a": 4.01, "b": 10.857, "c": 3.998}, "sites": [["Mn", "2a", 0, 0, 0], ["Fe", "2c", 0.5, 0, 0.5], ["Pd", "4i", 0, 0.343, 0], ["Pd", "4j", 0, 0.1575, 0.5]], "relaxed_in": "r²SCAN", "before_relaxation": {"source": "a calculated one from the Alexandria database", "space_group": "Cmmm", "cell": {"a": 4.313, "b": 9.665, "c": 4.306}, "sites": [["Mn", "2a", 0, 0, 0], ["Fe", "2c", 0.5, 0, 0.5], ["Pd", "4i", 0, 0.3464, 0], ["Pd", "4j", 0, 0.1544, 0.5]]}}, "values": {"formation_energy_eV_per_atom": -0.269, "energy_above_hull_meV_per_atom": 39, "cohesive_energy_eV_per_atom": 4.32, "band_gap_eV": 0.0, "states_at_fermi_level_per_eV_per_atom": 0.48, "unenhanced_sommerfeld_coefficient_mJ_per_K2_per_mol_of_atoms": 1.12, "density_g_per_cm3": 10.24, "volume_Å3_per_atom": 14.5, "magnetic_order": "antiferromagnetic", "kind_of_order_is_decided_in_this_method": false, "net_moment_μB_per_formula_unit": 0.0, "dimensions_of_bonding": 3, "is_polar": false, "nearest_neighbours_Å": {"Fe–Pd": 2.63, "Mn–Pd": 2.63}, "neighbours": {"Mn": "8 Pd at 2.63 Å and 4 Fe at 2.83 Å [cuboctahedron]", "Fe": "8 Pd (4 at 2.63 and 4 at 2.64 Å) and 4 Mn at 2.83 Å [cuboctahedron]", "Pd1": "2 Fe at 2.63 Å, 2 Mn at 2.63 Å and 8 Pd (4 at 2.83, 2 at 2.84 and 2 at 2.85 Å) [cuboctahedron]", "Pd2": "2 Mn at 2.63 Å, 2 Fe at 2.64 Å and 8 Pd (4 at 2.83 and 4 at 2.84 Å) [cuboctahedron]"}, "shortest_distances_of_other_pairs_Å": {"Mn–Mn": 4.0, "Fe–Fe": 4.0}, "lowest_mixture_of_other_formulas": [{"formula": "FePd2", "space_group": "I4/mmm", "share_of_atoms": 0.5, "formation_energy_eV_per_atom": -0.161, "structure_is_from": "Alexandria"}, {"formula": "MnPd2", "space_group": "Pnma", "share_of_atoms": 0.5, "formation_energy_eV_per_atom": -0.454, "structure_is_from": "the Materials Project"}], "energy_above_that_mixture_meV_per_atom": 39}, "notes_on_the_results": {"notes": ["DFT reaches this structure both by itself and after a learned potential has taken the relaxation's first steps. No distortion of lower symmetry was looked for, except any that an order of spins or orbitals brings, so the crystal may be unstable against one.", "The crystal's relaxation moved far from the starting structure.", "The formation energy is relative to antiferromagnetic δ-Mn (lower in r²SCAN than its usual form), ferromagnetic bcc Fe and fcc Pd (ferromagnetic in r²SCAN, unlike the real metal; the moments lower that metal by about 10 meV per Pd atom).", "The magnetic order is undecided, since the lowest states are too close to rank with confidence."]}, "run_times": {"relaxation_and_ground_state": ["The learned potential PET-OMat, first guess at the structure, which DFT may not use (6 atoms): 9 s on 4 vCPUs (AMD EPYC).", "r²SCAN single point, 34 runs (spin-polarised): from 6 s (6 atoms, 120 k-points) to 39 s (12 atoms, 240 k-points, light settings) on 4 vCPUs, summing to 12 min.", "r²SCAN single point, 22 runs (spin-polarised): from 7 s (12 atoms, 288 k-points, light settings) to 57 s (24 atoms, 144 k-points, light settings) on 16 vCPUs, summing to 6.6 min.", "r²SCAN relaxation, 16 runs (spin-polarised): from 8 s (12 atoms, 240 k-points, 5 steps) to 68 s (24 atoms, 256 k-points, 4 steps) on 16 vCPUs (AMD EPYC), summing to 5.4 min.", "r²SCAN relaxation (6 atoms, 200 k-points, spin-polarised, 5 steps): 20 s on 4 vCPUs (AMD EPYC).", "r²SCAN single point with band energies (12 atoms, 486 k-points, bands at 219 k-points, spin-polarised): 34 s on 16 vCPUs (AMD EPYC).", "Together these used 4.2 vCPU-hours."]}}